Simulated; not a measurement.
{"formula": "C14H19NO5", "space_group": "P-1", "property": "electric field gradients and quadrupole couplings", "method": {"name": "r²SCAN+rVV10", "program": "dft", "known_error": "In our tests on 74 crystals, 83 quadrupole couplings of various elements lay typically 10% from the measured ones, and within 25% four times in five, though small ones can be far off."}, "notes": ["The gradients are for atoms at rest. Vzz is the tensor's principal value of largest size. A coupling is the size of eQVzz/h, for the isotope's tabulated quadrupole moment Q (Stone, IAEA, INDC(NDS)-0833, 2021). A site's number counts its element's sites in the structure's order.", "Our tests had no ²H, and no ¹⁴N in a molecule. Where water or a CH₃, NH₃ or NH₄ group turns, a measured coupling is an average, and can be far smaller.", "The remaining notes are on the crystal's structure and ground state.", "In a crystal of molecules, the gap in r²SCAN+rVV10 was typically 35 to 45% narrower than by G₀W₀ in our tests."], "caution": "Some of these results are doubtful; see the notes after them.", "structure": {"cell": {"a": 8.851, "b": 9.296, "c": 9.58, "alpha": 101.27, "beta": 115.57, "gamma": 95.64}, "sites": [["C", "2i", 0.0206, 0.3147, 0.2514], ["C", "2i", 0.0809, 0.9092, 0.1575], ["C", "2i", 0.1178, 0.7521, 0.1412], ["C", "2i", 0.1852, 0.1836, 0.6078], ["C", "2i", 0.194, 0.4533, 0.6133], ["C", "2i", 0.2044, 0.3029, 0.5258], ["C", "2i", 0.2166, 0.7236, 0.042], ["C", "2i", 0.2643, 0.879, 0.9227], ["C", "2i", 0.2662, 0.5798, 0.0387], ["C", "2i", 0.3125, 0.4635, 0.0541], ["C", "2i", 0.3667, 0.3095, 0.5078], ["C", "2i", 0.358, 0.3212, 0.0753], ["C", "2i", 0.3646, 0.86, 0.0914], ["C", "2i", 0.3772, 0.9877, 0.2229], ["H", "2i", -0.0047, 0.6715, 0.0784], ["H", "2i", 0.0322, 0.0886, 0.9507], ["H", "2i", 0.0529, 0.9363, 0.2591], ["H", "2i", 0.0619, 0.173, 0.6091], ["H", "2i", 0.074, 0.445, 0.6205], ["H", "2i", 0.2069, 0.5416, 0.5567], ["H", "2i", 0.1948, 0.0747, 0.5482], ["H", "2i", 0.1964, 0.6265, 0.2873], ["H", "2i", 0.2864, 0.2161, 0.7313], ["H", "2i", 0.2979, 0.4827, 0.7357], ["H", "2i", 0.2862, 0.2309, 0.9649], ["H", "2i", 0.328, 0.2907, 0.1665], ["H", "2i", 0.3655, 0.2018, 0.4373], ["H", "2i", 0.3826, 0.3966, 0.4512], ["H", "2i", 0.4258, 0.9569, 0.337], ["H", "2i", 0.4643, 0.087, 0.2364], ["H", "2i", 0.4759, 0.334, 0.6271], ["H", "2i", 0.4882, 0.832, 0.1151], ["H", "2i", 0.4941, 0.3254, 0.1131], ["O", "2i", 0.0492, 0.2471, 0.3661], ["O", "2i", 0.1083, 0.4248, 0.2528], ["O", "2i", 0.2144, 0.0262, 0.1796], ["O", "2i", 0.2159, 0.7331, 0.296], ["O", "2i", 0.2832, 0.9629, 0.8481], ["N", "2i", 0.1332, 0.7578, 0.8832]], "relaxed_in": "r²SCAN+rVV10", "starting_structure": "a measured one from the Crystallography Open Database"}, "values": {"sites": {"C1": {"Vzz_1e21_V_per_m2": 2.21, "asymmetry": 0.79}, "C2": {"Vzz_1e21_V_per_m2": 4.06, "asymmetry": 0.3}, "C3": {"Vzz_1e21_V_per_m2": 3.03, "asymmetry": 0.59}, "C4": {"Vzz_1e21_V_per_m2": 0.7, "asymmetry": 0.28}, "C5": {"Vzz_1e21_V_per_m2": 0.73, "asymmetry": 0.05}, "C6": {"Vzz_1e21_V_per_m2": 5.54, "asymmetry": 0.04}, "C7": {"Vzz_1e21_V_per_m2": 2.84, "asymmetry": 0.46}, "C8": {"Vzz_1e21_V_per_m2": 3.52, "asymmetry": 0.83}, "C9": {"Vzz_1e21_V_per_m2": -1.67, "asymmetry": 0.29}, "C10": {"Vzz_1e21_V_per_m2": -2.48, "asymmetry": 0.32}, "C11": {"Vzz_1e21_V_per_m2": 0.94, "asymmetry": 0.05}, "C12": {"Vzz_1e21_V_per_m2": 1.43, "asymmetry": 0.15}, "C13": {"Vzz_1e21_V_per_m2": 1.34, "asymmetry": 0.65}, "C14": {"Vzz_1e21_V_per_m2": 3.68, "asymmetry": 0.41}, "H1": {"Vzz_1e21_V_per_m2": 2.55, "asymmetry": 0.04, "isotope": "2H", "quadrupole_coupling_size_MHz": 0.176, "highest_NQR_line_MHz": 0.134}, "H2": {"Vzz_1e21_V_per_m2": 2.6, "asymmetry": 0.09, "isotope": "2H", "quadrupole_coupling_size_MHz": 0.179, "highest_NQR_line_MHz": 0.139}, "H3": {"Vzz_1e21_V_per_m2": 2.67, "asymmetry": 0.08, "isotope": "2H", "quadrupole_coupling_size_MHz": 0.184, "highest_NQR_line_MHz": 0.142}, "H4": {"Vzz_1e21_V_per_m2": 2.79, "asymmetry": 0.03, "isotope": "2H", "quadrupole_coupling_size_MHz": 0.193, "highest_NQR_line_MHz": 0.146}, "H5": {"Vzz_1e21_V_per_m2": 2.79, "asymmetry": 0.04, "isotope": "2H", "quadrupole_coupling_size_MHz": 0.193, "highest_NQR_line_MHz": 0.147}, "H6": {"Vzz_1e21_V_per_m2": 2.8, "asymmetry": 0.02, "isotope": "2H", "quadrupole_coupling_size_MHz": 0.193, "highest_NQR_line_MHz": 0.146}, "H7": {"Vzz_1e21_V_per_m2": 2.8, "asymmetry": 0.02, "isotope": "2H", "quadrupole_coupling_size_MHz": 0.194, "highest_NQR_line_MHz": 0.146}, "H8": {"Vzz_1e21_V_per_m2": 3.84, "asymmetry": 0.15, "isotope": "2H", "quadrupole_coupling_size_MHz": 0.265, "highest_NQR_line_MHz": 0.209}, "H9": {"Vzz_1e21_V_per_m2": 2.89, "asymmetry": 0.02, "isotope": "2H", "quadrupole_coupling_size_MHz": 0.2, "highest_NQR_line_MHz": 0.151}, "H10": {"Vzz_1e21_V_per_m2": 2.8, "asymmetry": 0.04, "isotope": "2H", "quadrupole_coupling_size_MHz": 0.194, "highest_NQR_line_MHz": 0.147}, "H11": {"Vzz_1e21_V_per_m2": 2.73, "asymmetry": 0.02, "isotope": "2H", "quadrupole_coupling_size_MHz": 0.189, "highest_NQR_line_MHz": 0.143}, "H12": {"Vzz_1e21_V_per_m2": 2.73, "asymmetry": 0.03, "isotope": "2H", "quadrupole_coupling_size_MHz": 0.189, "highest_NQR_line_MHz": 0.143}, "H13": {"Vzz_1e21_V_per_m2": 2.83, "asymmetry": 0.04, "isotope": "2H", "quadrupole_coupling_size_MHz": 0.196, "highest_NQR_line_MHz": 0.149}, "H14": {"Vzz_1e21_V_per_m2": 2.82, "asymmetry": 0.03, "isotope": "2H", "quadrupole_coupling_size_MHz": 0.195, "highest_NQR_line_MHz": 0.148}, "H15": {"Vzz_1e21_V_per_m2": 2.61, "asymmetry": 0.07, "isotope": "2H", "quadrupole_coupling_size_MHz": 0.18, "highest_NQR_line_MHz": 0.139}, "H16": {"Vzz_1e21_V_per_m2": 2.72, "asymmetry": 0.07, "isotope": "2H", "quadrupole_coupling_size_MHz": 0.188, "highest_NQR_line_MHz": 0.144}, "H17": {"Vzz_1e21_V_per_m2": 2.75, "asymmetry": 0.04, "isotope": "2H", "quadrupole_coupling_size_MHz": 0.19, "highest_NQR_line_MHz": 0.144}, "H18": {"Vzz_1e21_V_per_m2": 2.82, "asymmetry": 0.01, "isotope": "2H", "quadrupole_coupling_size_MHz": 0.195, "highest_NQR_line_MHz": 0.147}, "H19": {"Vzz_1e21_V_per_m2": 2.8, "asymmetry": 0.03, "isotope": "2H", "quadrupole_coupling_size_MHz": 0.193, "highest_NQR_line_MHz": 0.147}, "O1": {"Vzz_1e21_V_per_m2": 15.8, "asymmetry": 0.29, "isotope": "17O", "quadrupole_coupling_size_MHz": 9.81, "highest_NQR_line_MHz": 2.9}, "O2": {"Vzz_1e21_V_per_m2": -13.9, "asymmetry": 0.41, "isotope": "17O", "quadrupole_coupling_size_MHz": 8.58, "highest_NQR_line_MHz": 2.5}, "O3": {"Vzz_1e21_V_per_m2": -19.2, "asymmetry": 0.94, "isotope": "17O", "quadrupole_coupling_size_MHz": 11.9, "highest_NQR_line_MHz": 3.17}, "O4": {"Vzz_1e21_V_per_m2": -16.8, "asymmetry": 0.95, "isotope": "17O", "quadrupole_coupling_size_MHz": 10.4, "highest_NQR_line_MHz": 2.78}, "O5": {"Vzz_1e21_V_per_m2": -14.5, "asymmetry": 0.08, "isotope": "17O", "quadrupole_coupling_size_MHz": 8.96, "highest_NQR_line_MHz": 2.68}, "N": {"Vzz_1e21_V_per_m2": -7.65, "asymmetry": 0.21, "Vzz_axis": "at 89° to its shortest bond (to C)", "isotope": "14N", "quadrupole_coupling_size_MHz": 3.78, "highest_NQR_line_MHz": 3.03}}}, "ground_state": {"method": "r²SCAN+rVV10", "program": "dft", "energy_above_hull_meV_per_atom": 237, "magnetic_order": "none"}, "notes_on_the_results": {"notes": ["By Löwdin's projections, N's p orbital along the axis of Vzz holds 1.56 electrons, and the two across it 1.19 each on average. These counts move charge from anions to cations, so they compare only between sites with like neighbours, and to about 0.03 electron. In our tests such counts followed large changes of a gradient, but not always those of about 10%.", "Where the asymmetry is near 1, Vzz's sign and axis say little.", "The remaining notes are on the crystal's structure and ground state.", "Its volume ends 5% smaller than in the measured structure from which it began. The calculation leaves out thermal and zero-point expansion."]}, "run_times": {"this_property": ["r²SCAN+rVV10 single point with electric field gradients (78 atoms, 64 k-points): 22 s on 16 vCPUs (AMD EPYC).", "r²SCAN+rVV10 single point (78 atoms, 64 k-points): 1.8 min on 16 vCPUs (Intel Xeon).", "Together these used 34 vCPU-minutes."]}}